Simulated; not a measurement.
{"formula": "Ag3As11", "space_group": "Cm", "property": "band gap", "method": {"name": "HSE06, without phonons or spin–orbit coupling, but for the values that name the coupling", "program": "dft", "known_error": "In our tests on 80 compounds of Cu or Ag, HSE06 missed the measured gap by 0.35 eV on average, and was usually too narrow."}, "notes": ["Coordinates of k are in the reciprocal axes of the conventional cell."], "values": {"band_gap_eV": 0.79, "gap_type": "indirect", "valence_top_at": "Γ", "conduction_bottom_at": "zone-boundary point k = (1, 0, −0.5)", "least_direct_gap_eV": 1.19, "least_direct_gap_at": "zone-boundary point k = (1, 0, −0.5)", "band_gap_with_spin_orbit_eV": 0.77}, "structure": {"cell": {"a": 14.088, "b": 8.021, "c": 6.984, "beta": 119.92}, "sites": [["Ag", "2a", 0, 0, 0], ["Ag", "2a", 0.302, 0, 0.8319], ["Ag", "2a", 0.6154, 0, 0.8458], ["As", "2a", 0.1081, 0, 0.788], ["As", "2a", 0.5123, 0, 0.0685], ["As", "2a", 0.7876, 0, 0.7892], ["As", "4b", 0.0163, 0.2417, 0.5615], ["As", "4b", 0.0729, 0.2441, 0.2815], ["As", "4b", 0.267, 0.2619, 0.5573], ["As", "4b", 0.3279, 0.345, 0.2991]], "relaxed_in": "r²SCAN+rVV10", "starting_structure": "a calculated one from the Open Quantum Materials Database"}, "ground_state": {"method": "r²SCAN+rVV10", "program": "dft", "energy_above_hull_meV_per_atom": 45, "band_gap_eV": 0.46, "magnetic_order": "none"}, "notes_on_the_results": {"notes": ["The gap with spin–orbit coupling is HSE06's, less the 0.02 eV that the coupling takes from the gap in r²SCAN on this structure."]}, "run_times": {"this_property": ["HSE06 single point with band energies (14 atoms, 48 k-points, bands at 3 k-points): 68 s on 16 vCPUs (AMD EPYC).", "r²SCAN single point (14 atoms, 30 k-points): 21 s on 4 vCPUs (AMD EPYC).", "r²SCAN single point (14 atoms, 135 k-points): 16 s on 16 vCPUs (AMD EPYC).", "r²SCAN single point with band energies (14 atoms, 72 k-points, bands at 113 k-points): 30 s on 16 vCPUs (AMD EPYC).", "r²SCAN single point with band energies (14 atoms, 72 k-points, bands at 10 k-points): 38 s on 4 vCPUs (AMD EPYC).", "r²SCAN+SOC single point with band energies (14 atoms, 48 k-points, with a search for the band edges over many further k-points): 1.9 min on 16 vCPUs (AMD EPYC).", "Together these used 65 vCPU-minutes.", "Of these, the runs added for a study of the band edges with spin–orbit coupling (methods run: r²SCAN, r²SCAN+SOC) used 47 vCPU-minutes.", "A calculation may also rest on runs that weren't added for it."]}}